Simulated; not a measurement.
{"formula": "NdSe2", "space_group": "P2_1/c", "property": "relaxed structure and formation energy", "method": {"name": "r²SCAN+rVV10", "program": "our DFT code", "known_error": "On compounds with a large volume per atom in our tests, it missed measured formation enthalpies by 0.06 eV per atom and volumes by 1.7% on average. Its competing phases and elements may have used any of our builds. Put on one zero, their energies agreed within 0.13 meV per atom in nine of ten, but about one magnetic run in fifty ended in another state."}, "notes": ["A learned potential took the relaxation's first steps, and DFT finished it. No distortion of lower symmetry was looked for, except any that an order of spins or orbitals brings, so the crystal may be unstable against one.", "The hull is built from a list of measured and predicted phases of these elements, in the same method. Most of those were relaxed by a learned potential and then loosely by DFT, which in a few left the potential's cell as it was.", "A label such as Se1 counts that element's sites, in the structure's order.", "The formation energy is relative to double hcp Nd and trigonal Se.", "Nd is calculated as trivalent, with its 4f electrons held in the core, so their moment and levels are left out. Its PAW file is pslibrary's, regenerated with an added f projector that was set by agreement with VASP.", "Holding 4f in the core leaves false steps in formation energy from one lanthanide to the next. The energy above the hull mostly cancels these steps. A frozen 4f shell overstates the lanthanides' contraction. In our r²SCAN tests against measured cells, insulators' volumes were typically 2% too large with Pr or Nd and 1 to 2% too small with Dy to Tm, against 0.5% too large with Y, La or Lu."], "caution": "Some of these results are doubtful; see the notes after them.", "values": {"formation_energy_eV_per_atom": -1.918, "energy_above_hull_meV_per_atom": 0, "band_gap_eV": 0.15, "gap_is_direct": false, "least_direct_gap_eV": 0.83, "density_g_per_cm3": 6.76, "volume_Å3_per_atom": 24.75, "magnetic_order_without_4f_moments": "none", "dimensions_of_bonding": 3, "is_polar": false, "nearest_neighbours_Å": {"Se–Se": 2.5, "Nd–Se": 2.98}, "neighbours": {"Nd": "9 Se at 2.98 to 3.23 Å", "Se1": "5 Nd at 2.98 to 3.18 Å", "Se2": "1 Se at 2.50 Å and 4 Nd at 3.01 to 3.23 Å"}, "lowest_mixture_of_other_formulas": [{"formula": "Nd10Se19", "space_group": "P4_2/n", "share_of_atoms": 0.967, "formation_energy_eV_per_atom": -1.982, "structure_is_from": "the Materials Project"}, {"formula": "Se", "share_of_atoms": 0.033}], "energy_above_that_mixture_meV_per_atom": -3}, "structure": {"cell": {"a": 8.479, "b": 4.178, "c": 8.383, "beta": 90.11}, "sites": [["Nd", "4e", 0.2255, 0.2216, 0.3733], ["Se", "4e", 0.1318, 0.7434, 0.1252], ["Se", "4e", 0.498, 0.6826, 0.3822]], "relaxed_in": "r²SCAN+rVV10", "before_relaxation": {"source": "a calculated one from the Materials Project", "space_group": "P2_1/c", "cell": {"a": 8.523, "b": 4.198, "c": 8.433, "beta": 90.15}, "sites": [["Nd", "4e", 0.2251, 0.2209, 0.3733], ["Se", "4e", 0.1319, 0.7434, 0.1252], ["Se", "4e", 0.4977, 0.6802, 0.3826]]}}, "notes_on_the_results": {"notes": ["With a gap as narrow as this crystal's, r²SCAN+rVV10 can put the wrong valley lowest, as it does in Ge.", "Through its 9 Se, Nd shares faces with 4 Nd, edges with 8 Nd, and corners with 4 Nd.", "Learned potentials relaxed some other structures of this formula and put them higher, and DFT didn't calculate them, so one may still be lower. The nearest are in space groups P-4b2 and P4/nmm, and are estimated to lie about 15 and 25 meV per atom higher.", "The relaxed crystal is itself among the listed phases, one from the Materials Project, and the Materials Project or the COD lists a sample in its space group.", "No moments survive from a start with parallel spins.", "The band gap is indirect, from the zone-boundary point k = (0.5, 0.5, −0.5) to Γ. The least direct gap lies at Γ. Here k is in the reciprocal axes of the conventional cell.", "In r²SCAN+rVV10, a gap as narrow as this crystal's is often half the real one, or less."]}, "run_times": {"relaxation_and_ground_state": ["Our DFT code, r²SCAN+rVV10 single point, 3 runs (12 atoms): from 13 s (48 k-points, spin-polarised, light settings) to 17 s (48 k-points, light settings) on 4 vCPUs (AMD EPYC), summing to 45 s.", "Our DFT code, r²SCAN+rVV10 single point, 2 runs (12 atoms): 8 s (150 k-points) and 11 s (192 k-points) on 16 vCPUs (AMD EPYC).", "Our DFT code, r²SCAN+rVV10 relaxation (12 atoms, 72 k-points, 7 steps): 12 s on 16 vCPUs (AMD EPYC).", "Our DFT code, r²SCAN+rVV10 single point with band energies, 2 runs (12 atoms, 72 k-points): 9 s (bands at 27 k-points) and 13 s (bands at 139 k-points) on 16 vCPUs (AMD EPYC).", "Our DFT code, r²SCAN+rVV10 single point with band energies, 4 runs (12 atoms, 72 k-points): from 12 s to 23 s (both of those: bands at 6 k-points) on 4 vCPUs (AMD EPYC), summing to 65 s.", "Together these used 21 vCPU-minutes."]}}